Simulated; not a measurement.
{"formula": "Sr3Pt3Sn", "space_group": "Cmcm", "property": "optical response and colour of a metal", "method": {"name": "r²SCAN", "program": "dft", "known_error": "In our tests on 21 metals, its reflectance near 633 nm missed the measured one by 4 percentage points in the median, but by 19 to 28 in copper, TiN and AuAl₂, and in an earlier test by 38 in VN."}, "notes": ["The spectrum is that of independent particles, without local fields or spin–orbit coupling. The free electrons' damping isn't calculated, but taken as 0.1 eV. The transitions between bands are smeared by 0.1 eV, and their lifetimes, which would smooth peaks and dips, are left out.", "A reflectance is a flat surface's at normal incidence, and the colour is that of its mirror reflection in daylight. They and ε are means over polarisations. The film is free-standing and has that mean ε, and the sunlight is AM1.5G. The sphere is far smaller than the wavelength, and a value for a range is a mean over photon energy.", "The lowest plasmon is taken as the first energy at which ε₁ rises through zero with an ε₂ under 2, or under 5 if that zero is sharp. The strongest peak of energy loss can lie far higher. Over 8 eV ε₁ often grazes zero, so the plasmon can be many eV wide, and another zero could have counted. Its energy hasn't been tested against measurement."], "values": {"unscreened_plasma_energy_of_free_electrons_eV": 3.17, "least_unscreened_plasma_energy_over_polarisations_eV": 1.9, "polarisation_of_plasmon_and_onset": "along a", "lowest_plasmon_eV": 11.13, "interband_onset_eV": null, "reflectance_percent": {"450 nm": 38, "550 nm": 46, "633 nm": 50, "650 nm": 50}, "permittivity_at_633_nm": {"ε1": -0.97, "ε2": 12}, "interband_ε2": {"0.5 eV": 69, "0.75 eV": 31, "1 eV": 25, "1.25 eV": 16, "1.5 eV": 14, "2 eV": 12, "3 eV": 8.1, "5 eV": 5.0}, "plasmonic_quality_−ε1/ε2_at_633_nm": 0.08, "colour_CIELAB": {"L*": 74, "a*": 2, "b*": 8, "C*": 9}, "sunlight_absorbed_by_an_opaque_piece_percent": 47, "daylight_through_a_10_nm_film_percent": 41, "width_of_hyperbolic_range_eV": 0.0, "absorption_of_a_small_sphere_in_water_um2_per_um3": {"400 to 700 nm": 25, "700 to 1350 nm": 7.4}, "mean_interband_ε2_from_800_to_2500_nm": 27}, "structure": {"cell": {"a": 4.482, "b": 11.138, "c": 14.557}, "sites": [["Sr", "4c", 0, -0.001, 0.25], ["Sr", "8f", 0, 0.2834, 0.1051], ["Pt", "4c", 0, 0.6923, 0.25], ["Pt", "8f", 0, 0.4233, 0.5889], ["Sn", "4a", 0, 0, 0]], "relaxed_in": "r²SCAN", "starting_structure": "a calculated one from the Alexandria database"}, "ground_state": {"method": "r²SCAN", "program": "dft", "energy_above_hull_meV_per_atom": 54, "magnetic_order": "none"}, "notes_on_the_results": {"notes": ["The free electrons' plasma energy is 3.17 eV (4.0 along a, 1.9 along b and 3.2 along c). The plasmon is given for light polarised along a, where the crystal conducts best. That polarisation's ε₁ first rises through zero at 2.52 eV, but with an ε₂ of 6.1 that is too damped to count as a plasmon. The lowest zero that is sharp, or has little loss, is the plasmon at 11.13 eV.", "Up to 8 eV, the mean ε₂ of the transitions between bands has a local peak of 7.4 at 4.5 eV. For light polarised along a, the ε₂ of the transitions between bands is already over 1 at 0.3 eV, the lowest energy that is looked at, so no onset is given. A clear window, in which it stays under 1 just above the plasmon, is looked for only where the plasmon lies under 5 eV.", "At 633 nm, by axis, ε is −6.3 + 8.3i along a, 1.7 + 10i along b and 1.7 + 18i along c. Depending on the polarisation, it reflects 60% along a, 40% along b and 51% along c, a contrast of 20 points.", "The absorption of a small sphere of it in water has no strong, clear peak between 0.5 and 5 eV, but rises to 88 μm² per μm³ by 5 eV. The sphere's plasmon needs ε₁ near −3.5 and a small ε₂.", "From 0.61 eV to 4.32 eV, ε₁ is negative for one polarisation and positive for another, and that is the widest of several such stretches. But to count as hyperbolic it has to be larger in size than ε₂ in both, and no such range is 0.05 eV wide. Within that stretch it comes nearest at 1.36 eV, where ε is −18 + 15i along a, 6.8 + 14i along b and −4.5 + 17i along c."]}, "run_times": {"this_property": ["r²SCAN single point with independent-particle optics (14 atoms, 160 k-points, 40-point k-mesh for the optics, 260 bands, k·p interpolation between the k-points): 3.0 min on 4 vCPUs (Intel Xeon)."]}}